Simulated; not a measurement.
{"molecule": "Zr(allyl)Cl3", "what": "How (allyl)trichlorozirconium ionises, takes up an electron and breaks into ions, in the gas", "formula": "C3H5Cl3Zr", "ligands": {"allyl": "allyl"}, "about": "Each species is calculated as one molecule in vacuum, in its lowest form found. Molecules are chosen to fill series, and some have never been made.", "series": ["The ions of M(allyl)Cl3, in the gas", "The ions of ZrCl3X, in the gas", "Ions by the loss of allyl from M(allyl)Cl3, in the gas", "Ions by the loss of X from ZrCl3X, in the gas", "Ions by the loss of Cl from M(allyl)Cl3, in the gas", "Ions by the loss of Cl from ZrCl3X, in the gas"], "method": {"program": "PySCF 2.15.1, with density fitting. Our own code converges most of its orbitals, by direct minimisation, moves the atoms, and does some of its sums in a faster order.", "structures": "Relaxed in ωB97X-D3(BJ) and def2-TZVP (def2-SVP on C and H past 12 atoms), with core potentials beyond Kr, and with diffuse s and p functions for an anion. Differences of its forces gave the harmonic vibrations. Hirshfeld's charges and spins rest on spherical, spin-restricted Hartree–Fock atoms in their ground configurations, with fractional fillings.", "search": "A neutral's shapes, conformers and spins were searched with the learned potential OrbMol-v2, and then with DFT. Each ion was relaxed in its likely spins, first in def2-SVP, from the neutral's structure, from forms that the potential proposed and, with up to 8 atoms, from stretched and bent ones. It's the lowest form that any start reached, even if its bonds changed. Other isomers weren't searched for, and may lie lower.", "energies": "Differences of single points on those structures, with all electrons and scalar relativity (X2C), in x2c-TZVPPall with diffuse s, p and d functions (on H, x2c-TZVPall with a diffuse s). Each electronic state is the lowest found in ωB97X-D3(BJ), and the other methods start from it. Open shells are unrestricted, and so is a singlet where that was found to lower it. The main method is ωB97M-V, whose VV10 term is added after convergence, and B2GP-PLYP is a double hybrid. Each species has the spin that is lowest in ωB97M-V, unless all three other functionals put another lower. PBE0, and r²SCAN more so, tend to spread a hole or an extra electron too widely, which makes such ions too stable. An anion counts only if it holds its electron, in ωB97M-V and at its own structure, since the energy of one that doesn't depends on the basis.", "CCSD(T)": "On BHandHLYP's determinant of the same state, in x2c-QZVPPall with diffuse s to f functions (on H, x2c-TZVPPall with diffuse s and p). The empty orbitals are cut to the natural ones with fillings over about 10⁻⁴, and MP2 adds the rest. The valence is correlated, with the outer core of groups 1 to 12 and the filled d shell of groups 13 and 14. It isn't extrapolated to a complete basis.", "shared_terms": "Every method's value includes the same spin–orbit shift, from two-component X2C with Boettger's screening, in a split-valence basis, with 30% exact and 70% non-collinear Slater exchange, whose spin part is scaled where a transition metal's spin would otherwise change. In tests that scaling itself lowered a state by up to 0.14 eV (2% of an ionisation energy), and which states had it isn't recorded. The shift can also miss much of a degenerate level's lowering, which matters most in small radicals of heavy metals. Adiabatic values and thresholds are for 0 K, with the same unscaled zero-point energies. Vertical ones have none. An affinity is positive where the anion lies below the neutral.", "neutrals_whose_search_was_refined_in_PBE0-D3(BJ)_in_dft": ["Zr(allyl)Cl3", "ZrCl3", "allyl"]}, "checks_against_measurements": ["On 24 measured vertical ionisation energies of transition metals' compounds (d⁰ and d¹⁰ halides and oxides, metallocenes and two carbonyls), ωB97M-V is off by a mean of 0.22 eV (2.3%), which passes the limit of 5% that was set beforehand, as do its trends. It had no case like this one, so this counts as unchecked.", "On 23 measured adiabatic ionisation energies of transition metals' compounds (small oxides, carbonyls, Cp compounds and three monofluorides), ωB97M-V is off by a mean of 0.22 eV (2.9%), which passes the limit of 5% that was set beforehand, as do its trends. It had no case like this one, so this counts as unchecked.", "On 36 measured adiabatic electron affinities of transition metals' compounds (mostly oxides and carbonyls, with only two halides), ωB97M-V is off by a mean of 0.20 eV (9.8%), which passes the limit of 12% that was set beforehand, as do its trends. It had no case like this one, so this counts as unchecked.", "On 14 measured vertical detachment energies (two thirds of them of metal halides' closed-shell anions), ωB97M-V is off by a mean of 0.13 eV (2.7%), but that is too few to judge. It gave no value for 1 more. Its mean signed error is -2.0%, and its largest is 0.22 eV. Its differences between related molecules are 17% off, and 5 of the 5 that are clearly not zero have the right sign. The other methods' mean errors are PBE0-D3(BJ) 11.1% on 14, r²SCAN-D4 15.0% on 14, B2GP-PLYP-D3(BJ) 5.4% on 14, CCSD(T) 1.2% on 14.", "On 16 measured thresholds of dissociative ionisation (of halomethanes, three hydrides and three carbonyls), ωB97M-V is off by a mean of 0.25 eV (2.1%), which passes the limit of 3% that was set beforehand, as do its trends. It had no case like this one, so this counts as unchecked.", "Vertical affinities and the other thresholds have no check of their own."], "check_of_the_search": "120 of these molecules, of up to 25 atoms, were drawn at random and calculated again from other starts, with twice the search. Of 63 main-group ones, 59 kept their ionisation energies and adiabatic affinity within 0.05 eV (about 0.5% of an ionisation energy), and in 1 a value changed by over 0.2 eV or only one search found the ion. Of 57 with a transition metal, 54 kept their ionisation energies and adiabatic affinity within 0.05 eV (about 0.5% of an ionisation energy), and in none a value changed by over 0.2 eV or only one search found the ion.", "check_in_a_second_code": "Psi4 1.11 repeated ωB97M-V's single points for 56 small molecules drawn at random, from its own first guess and with no search for the electronic state. Of 99 adiabatic ionisation energies and affinities, 88 agree within 0.02 eV (about 0.2% of an ionisation energy, or 1% of an affinity), and 9 differ by over 0.1 eV. In 8 of those Psi4's total energies are the higher, as they would be if it stopped in a higher state. The median difference is 0.3 meV. ", "doubts": ["Some of these results are doubtful; see the notes after them."], "ionisation": {"vertical_ionisation_energy": {"eV": {"ωB97M-V": 9.14, "PBE0-D3(BJ)": 8.97, "r²SCAN-D4": 8.82, "B2GP-PLYP-D3(BJ)": 9.1, "CCSD(T)": 9.14}, "agreement": "They agree on its sign, and span 0.32 eV (4% of ωB97M-V's).", "of_which_eV": {"spin–orbit": 0.0}}, "adiabatic_ionisation_energy": {"eV": {"ωB97M-V": 8.48, "PBE0-D3(BJ)": 8.37, "r²SCAN-D4": 8.26, "B2GP-PLYP-D3(BJ)": 8.46, "CCSD(T)": 8.51}, "agreement": "They agree on its sign, and span 0.25 eV (3% of ωB97M-V's).", "of_which_eV": {"zero-point": -0.03, "spin–orbit": 0.0}}, "the_ion's_relaxation_from_the_neutral's_structure_in_ωB97M-V_eV": -0.63, "the_orbital_that_is_emptied_in_ωB97M-V": {"percent_on": {"C 2p": 67, "Zr 4d": 15, "Cl 3p": 15}, "rms_radius_Å": 2.0, "without_that_electron_it_is_a": "doublet"}}, "attachment": {"vertical_electron_affinity": {"eV": {"ωB97M-V": 1.05, "PBE0-D3(BJ)": 1.06, "r²SCAN-D4": 0.99, "B2GP-PLYP-D3(BJ)": 0.93, "CCSD(T)": 0.99}, "agreement": "They agree on its sign, and span 0.13 eV (12% of ωB97M-V's).", "of_which_eV": {"spin–orbit": 0.0}}, "adiabatic_electron_affinity": {"eV": {"ωB97M-V": 1.66, "PBE0-D3(BJ)": 1.64, "r²SCAN-D4": 1.61, "B2GP-PLYP-D3(BJ)": 1.56, "CCSD(T)": 1.61}, "agreement": "They agree on its sign, and span 0.10 eV (6% of ωB97M-V's).", "of_which_eV": {"zero-point": 0.06, "spin–orbit": 0.0}}, "anion's_vertical_detachment_energy": {"eV": {"ωB97M-V": 2.1, "PBE0-D3(BJ)": 2.1, "r²SCAN-D4": 2.03, "B2GP-PLYP-D3(BJ)": 2.01, "CCSD(T)": 2.05}, "agreement": "They agree on its sign, and span 0.09 eV (4% of ωB97M-V's).", "of_which_eV": {"spin–orbit": 0.0}}, "the_ion's_relaxation_from_the_neutral's_structure_in_ωB97M-V_eV": -0.55, "the_extra_electron's_orbital_in_the_relaxed_anion_in_ωB97M-V": {"percent_on": {"Zr 4d": 50, "C 2p": 25, "Cl 3p": 12, "H 1s": 4, "beyond the free atoms' filled and partly filled shells": 8}, "rms_radius_Å": 1.9, "without_that_electron_it_is_a": "singlet"}}, "breaking": {"a_threshold_is": "The least energy that an electron has to bring, for two parts at rest in their lowest forms. An ion can appear later than that, since no barrier or rate of breaking is calculated, and attachment happens only at the molecule's resonances, which aren't calculated either. A negative threshold means that the step gives out energy. To break a bond into neutrals or an ion pair, an electron usually has to excite the molecule first, which can take several eV more than the energy given. Only the breaks that are listed were calculated, and another, such as one within a ligand or the loss of H2 or HX, may need less.", "breaks": [{"parts": [{"species": "ZrCl3", "name": "zirconium trichloride", "spins": {"ZrCl3": "doublet", "ZrCl3⁺": "singlet", "ZrCl3⁻": "singlet"}, "in_ωB97M-V_eV": {"adiabatic ionisation energy": 7.89, "adiabatic electron affinity": 1.42}}, {"species": "allyl", "name": "allyl radical", "spins": {"allyl": "doublet", "allyl⁺": "singlet", "allyl⁻": "singlet"}, "in_ωB97M-V_eV": {"adiabatic ionisation energy": 8.01, "adiabatic electron affinity": 0.49}}], "thresholds": [{"bond dissociation energy at 0 K": "Zr(allyl)Cl3 → ZrCl3 + allyl", "eV": {"ωB97M-V": 2.73, "PBE0-D3(BJ)": 2.68, "r²SCAN-D4": 2.57, "B2GP-PLYP-D3(BJ)": 2.85, "CCSD(T)": 2.78}, "agreement": "They agree on its sign, and span 0.28 eV (10% of ωB97M-V's).", "of_which_eV": {"zero-point": -0.12, "spin–orbit": 0.0}}, {"dissociative ionisation": "e⁻ + Zr(allyl)Cl3 → ZrCl3⁺ + allyl + 2 e⁻", "eV": {"ωB97M-V": 10.62, "PBE0-D3(BJ)": 10.49, "r²SCAN-D4": 10.34, "B2GP-PLYP-D3(BJ)": 10.68, "CCSD(T)": 10.66}, "agreement": "They agree on its sign, and span 0.34 eV (3% of ωB97M-V's).", "of_which_eV": {"zero-point": -0.1, "spin–orbit": 0.0}, "dissociation_energy_of_Zr(allyl)Cl3⁺_into_these_in_ωB97M-V_eV": 2.14}, {"dissociative ionisation": "e⁻ + Zr(allyl)Cl3 → ZrCl3 + allyl⁺ + 2 e⁻", "eV": {"ωB97M-V": 10.74, "PBE0-D3(BJ)": 10.87, "r²SCAN-D4": 10.87, "B2GP-PLYP-D3(BJ)": 10.82, "CCSD(T)": 10.87}, "agreement": "They agree on its sign, and span 0.13 eV (1% of ωB97M-V's).", "of_which_eV": {"zero-point": -0.05, "spin–orbit": 0.0}, "dissociation_energy_of_Zr(allyl)Cl3⁺_into_these_in_ωB97M-V_eV": 2.26}, {"dissociative attachment": "e⁻ + Zr(allyl)Cl3 → ZrCl3⁻ + allyl", "eV": {"ωB97M-V": 1.31, "PBE0-D3(BJ)": 1.39, "r²SCAN-D4": 1.29, "B2GP-PLYP-D3(BJ)": 1.55, "CCSD(T)": 1.33}, "agreement": "They agree on its sign, and span 0.26 eV (20% of ωB97M-V's).", "of_which_eV": {"zero-point": -0.14, "spin–orbit": 0.0}, "dissociation_energy_of_Zr(allyl)Cl3⁻_into_these_in_ωB97M-V_eV": 2.97}, {"dissociative attachment": "e⁻ + Zr(allyl)Cl3 → ZrCl3 + allyl⁻", "eV": {"ωB97M-V": 2.24, "PBE0-D3(BJ)": 2.28, "r²SCAN-D4": 2.23, "B2GP-PLYP-D3(BJ)": 2.38, "CCSD(T)": 2.31}, "agreement": "They agree on its sign, and span 0.15 eV (7% of ωB97M-V's).", "of_which_eV": {"zero-point": -0.19, "spin–orbit": 0.0}, "dissociation_energy_of_Zr(allyl)Cl3⁻_into_these_in_ωB97M-V_eV": 3.9}, {"ion pair": "e⁻ + Zr(allyl)Cl3 → ZrCl3⁻ + allyl⁺ + e⁻", "eV": {"ωB97M-V": 9.32, "PBE0-D3(BJ)": 9.58, "r²SCAN-D4": 9.59, "B2GP-PLYP-D3(BJ)": 9.52, "CCSD(T)": 9.42}, "agreement": "They agree on its sign, and span 0.27 eV (3% of ωB97M-V's).", "of_which_eV": {"zero-point": -0.07, "spin–orbit": 0.0}}]}, {"parts": [{"species": "Zr(allyl)Cl2", "name": "(allyl)dichlorozirconium", "spins": {"Zr(allyl)Cl2": "doublet", "Zr(allyl)Cl2⁺": "singlet", "Zr(allyl)Cl2⁻": "singlet"}, "in_ωB97M-V_eV": {"adiabatic ionisation energy": 6.88, "adiabatic electron affinity": 1.39}}, {"species": "Cl", "name": "chlorine atom", "spins": {"Cl": "doublet", "Cl⁺": "triplet", "Cl⁻": "singlet"}, "in_ωB97M-V_eV": {"adiabatic ionisation energy": 12.99, "adiabatic electron affinity": 3.59}}], "thresholds": [{"bond dissociation energy at 0 K": "Zr(allyl)Cl3 → Zr(allyl)Cl2 + Cl", "eV": {"ωB97M-V": 4.43, "PBE0-D3(BJ)": 4.36, "r²SCAN-D4": 4.42, "B2GP-PLYP-D3(BJ)": 4.48, "CCSD(T)": 4.42}, "agreement": "They agree on its sign, and span 0.12 eV (3% of ωB97M-V's).", "of_which_eV": {"zero-point": -0.06, "spin–orbit": -0.04}}, {"dissociative ionisation": "e⁻ + Zr(allyl)Cl3 → Zr(allyl)Cl2⁺ + Cl + 2 e⁻", "eV": {"ωB97M-V": 11.31, "PBE0-D3(BJ)": 11.27, "r²SCAN-D4": 11.35, "B2GP-PLYP-D3(BJ)": 11.35, "CCSD(T)": 11.36}, "agreement": "They agree on its sign, and span 0.09 eV (1% of ωB97M-V's).", "of_which_eV": {"zero-point": -0.03, "spin–orbit": -0.04}, "dissociation_energy_of_Zr(allyl)Cl3⁺_into_these_in_ωB97M-V_eV": 2.83}, {"dissociative ionisation": "e⁻ + Zr(allyl)Cl3 → Zr(allyl)Cl2 + Cl⁺ + 2 e⁻", "eV": {"ωB97M-V": 17.41, "PBE0-D3(BJ)": 17.33, "r²SCAN-D4": 17.45, "B2GP-PLYP-D3(BJ)": 17.37, "CCSD(T)": 17.32}, "agreement": "They agree on its sign, and span 0.13 eV (1% of ωB97M-V's).", "of_which_eV": {"zero-point": -0.06, "spin–orbit": -0.01}, "dissociation_energy_of_Zr(allyl)Cl3⁺_into_these_in_ωB97M-V_eV": 8.93}, {"dissociative attachment": "e⁻ + Zr(allyl)Cl3 → Zr(allyl)Cl2⁻ + Cl", "eV": {"ωB97M-V": 3.03, "PBE0-D3(BJ)": 3.07, "r²SCAN-D4": 3.23, "B2GP-PLYP-D3(BJ)": 3.1, "CCSD(T)": 2.96}, "agreement": "They agree on its sign, and span 0.27 eV (9% of ωB97M-V's).", "of_which_eV": {"zero-point": -0.14, "spin–orbit": -0.04}, "dissociation_energy_of_Zr(allyl)Cl3⁻_into_these_in_ωB97M-V_eV": 4.69}, {"dissociative attachment": "e⁻ + Zr(allyl)Cl3 → Zr(allyl)Cl2 + Cl⁻", "eV": {"ωB97M-V": 0.84, "PBE0-D3(BJ)": 0.84, "r²SCAN-D4": 0.85, "B2GP-PLYP-D3(BJ)": 0.97, "CCSD(T)": 0.89}, "agreement": "They agree on its sign, and span 0.13 eV (15% of ωB97M-V's).", "of_which_eV": {"zero-point": -0.06, "spin–orbit": 0.0}, "dissociation_energy_of_Zr(allyl)Cl3⁻_into_these_in_ωB97M-V_eV": 2.5}, {"ion pair": "e⁻ + Zr(allyl)Cl3 → Zr(allyl)Cl2⁺ + Cl⁻ + e⁻", "eV": {"ωB97M-V": 7.72, "PBE0-D3(BJ)": 7.75, "r²SCAN-D4": 7.78, "B2GP-PLYP-D3(BJ)": 7.85, "CCSD(T)": 7.84}, "agreement": "They agree on its sign, and span 0.13 eV (2% of ωB97M-V's).", "of_which_eV": {"zero-point": -0.03, "spin–orbit": 0.0}}]}], "notes": ["In ωB97M-V the lowest dissociative ionisation here is e⁻ + Zr(allyl)Cl3 → ZrCl3⁺ + allyl + 2 e⁻, at 10.62 eV. It's the lowest in the other methods too.", "In ωB97M-V the lowest dissociative attachment here is e⁻ + Zr(allyl)Cl3 → Zr(allyl)Cl2 + Cl⁻, at 0.84 eV. It's the lowest in the other methods too."]}, "structures": [{"species": "Zr(allyl)Cl3", "spin": "singlet", "in_ωB97X-D3(BJ)": {"parts": [{"part": "Zr", "count": 1, "Hirshfeld_charge_e": 0.59}, {"part": "allyl", "count": 1, "distances_Å": {"Zr–C": [2.336, 2.46, 2.464]}, "Hirshfeld_charge_e": 0.0}, {"part": "Cl", "count": 2, "distances_Å": {"Zr–Cl": 2.339}, "Hirshfeld_charge_e": -0.19}, {"part": "Cl", "count": 1, "distances_Å": {"Zr–Cl": 2.356}, "Hirshfeld_charge_e": -0.21}], "angles_degrees": {"Cl–Zr–Cl": [103, 105, 116], "Cl–Zr–allyl": [105, 110, 117]}, "zero_point_energy_eV": 2.017, "atoms_Å": "Zr 0.000 0.000 0.000; C 0.320 -0.522 2.254; C -1.026 -0.117 2.237; C -1.416 1.090 1.690; H 1.091 0.244 2.382; H 0.596 -1.513 2.585; H -1.785 -0.889 2.349; H -2.459 1.310 1.508; H -0.736 1.941 1.716; Cl 1.041 1.999 -0.624; Cl 1.564 -1.695 -0.478; Cl -1.868 -0.641 -1.257"}}, {"species": "Zr(allyl)Cl3⁺", "spin": "doublet", "⟨S²⟩_in_ωB97M-V": 0.77, "starts_relaxed": {"by the learned potential": 24, "by DFT": 3}, "in_ωB97X-D3(BJ)": {"parts": [{"part": "Zr", "count": 1, "Hirshfeld_charge_e": 0.71, "Hirshfeld_spin": 0.1}, {"part": "allyl", "count": 1, "distances_Å": {"Zr–C": [2.556, 2.669, 2.694]}, "Hirshfeld_charge_e": 0.51, "Hirshfeld_spin": 0.82}, {"part": "Cl", "count": 1, "distances_Å": {"Zr–Cl": 2.279}, "Hirshfeld_charge_e": -0.07, "Hirshfeld_spin": 0.0}, {"part": "Cl", "count": 2, "distances_Å": {"Zr–Cl": 2.281}, "Hirshfeld_charge_e": -0.07, "Hirshfeld_spin": 0.04}], "angles_degrees": {"Cl–Zr–Cl": [110, 112, 113], "Cl–Zr–allyl": [103, 108, 109]}, "zero_point_energy_eV": 1.986, "atoms_Å": "Zr 0.000 0.000 0.000; C 0.416 -0.273 2.622; C -0.947 -0.113 2.372; C -1.511 1.090 1.945; H 1.093 0.581 2.611; H 0.817 -1.228 2.938; H -1.594 -0.985 2.454; H -2.571 1.165 1.737; H -0.921 2.005 1.908; Cl 1.276 1.855 -0.355; Cl 1.194 -1.928 -0.249; Cl -1.880 -0.053 -1.292"}}, {"species": "Zr(allyl)Cl3⁻", "spin": "doublet", "⟨S²⟩_in_ωB97M-V": 0.75, "starts_relaxed": {"by the learned potential": 24, "by DFT": 2}, "in_ωB97X-D3(BJ)": {"parts": [{"part": "Zr", "count": 1, "Hirshfeld_charge_e": 0.42, "Hirshfeld_spin": 0.54}, {"part": "allyl", "count": 1, "distances_Å": {"Zr–C": [2.336, 2.347, 2.362]}, "Hirshfeld_charge_e": -0.39, "Hirshfeld_spin": 0.35}, {"part": "Cl", "count": 2, "distances_Å": {"Zr–Cl": 2.46}, "Hirshfeld_charge_e": -0.36, "Hirshfeld_spin": 0.04}, {"part": "Cl", "count": 1, "distances_Å": {"Zr–Cl": 2.428}, "Hirshfeld_charge_e": -0.32, "Hirshfeld_spin": 0.04}], "angles_degrees": {"Cl–Zr–Cl": [98, 108, 110], "Cl–Zr–allyl": [106, 117, 118]}, "zero_point_energy_eV": 1.956, "atoms_Å": "Zr 0.000 0.000 0.000; C 0.223 -0.688 2.233; C -1.033 -0.046 2.094; C -1.045 1.303 1.670; H 1.068 -0.116 2.617; H 0.267 -1.753 2.430; H -1.946 -0.635 2.068; H -1.986 1.785 1.425; H -0.258 1.975 2.011; Cl 0.394 2.089 -1.239; Cl 2.172 -1.065 -0.451; Cl -1.734 -1.298 -1.099"}}], "notes_on_the_results": {"doubts": ["The methods disagree on the spin of ZrCl3⁻: the triplet is lower in PBE0-D3(BJ), by up to 0.02 eV. The relaxed ZrCl3⁻ is taken as the singlet in every method.", "In the reference determinant of B2GP-PLYP-D3(BJ), ZrCl3⁻ is a mixture of spins (⟨S²⟩ is 0.62, against 0.00 for a pure singlet), which makes B2GP-PLYP-D3(BJ) less sure."]}, "run_times": ["ωB97X-D3(BJ) relaxations of a neutral species, with its vibrations, and its single points in four functionals and with spin–orbit coupling, and its ions at that structure, its Hartree–Fock orbitals and its dipole in small fields, in PySCF, 2 runs (11 to 12 atoms): 826 to 1,601 s each on 8 vCPUs (AMD EPYC, Intel Xeon).", "CCSD(T) in a quadruple-zeta basis, in PySCF, 6 runs (12 atoms): 718 to 8,727 s each on 32 vCPUs (AMD EPYC, Intel Xeon).", "search over the ions' shapes, conformers and spins, with the learned potential OrbMol-v2, 4 runs (4 to 12 atoms): 20 to 48 s each on 4 vCPUs (AMD EPYC, Intel Xeon).", "ωB97X-D3(BJ) relaxations of a cation, with its vibrations, and its single points in four functionals and with spin–orbit coupling, in PySCF, 2 runs (11 to 12 atoms): 683 to 1,961 s each on 8 vCPUs (AMD EPYC).", "ωB97X-D3(BJ) relaxations of an anion, with its vibrations, and its single points in four functionals and with spin–orbit coupling, in PySCF, 2 runs (11 to 12 atoms): 908 to 1,996 s each on 8 vCPUs (AMD EPYC).", "ωB97X-D3(BJ) relaxations of a neutral species, with its vibrations, and its single points in four functionals and with spin–orbit coupling, and its ions at that structure, its Hartree–Fock orbitals and its dipole in small fields, in PySCF, 3 runs (1 to 8 atoms): 20 to 479 s each on 4 vCPUs (AMD EPYC).", "CCSD(T) in a quadruple-zeta basis, in PySCF, 12 runs (4 to 11 atoms): 79 to 4,328 s each on 16 vCPUs (AMD EPYC, Intel Xeon).", "ωB97X-D3(BJ) relaxations of a cation, with its vibrations, and its single points in four functionals and with spin–orbit coupling, in PySCF, 3 runs (1 to 8 atoms): 14 to 255 s each on 4 vCPUs (AMD EPYC).", "ωB97X-D3(BJ) relaxations of an anion, with its vibrations, and its single points in four functionals and with spin–orbit coupling, in PySCF, 3 runs (1 to 8 atoms): 13 to 1,141 s each on 4 vCPUs (AMD EPYC).", "CCSD(T) in a quadruple-zeta basis, in PySCF, 6 runs (1 to 8 atoms): 6 to 119 s each on 4 vCPUs (AMD EPYC).", "search over shapes, conformers and spins, with the learned potential OrbMol-v2 (11 atoms): 22 s on 4 vCPUs (Intel Xeon)."]}